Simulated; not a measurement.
{"step": "SiClN(CH3)2* → N(CH3)2* + SiCl*", "face": "ZrSi₂(021)", "about": "Part of a network of reactions for the thermal atomic layer deposition of ZrSi2 on itself. The slab was cut from the crystal at rev-vdW-DF2's lattice (a = 3.698, b = 14.789, c = 3.674 Å), and is 8.9 Å thick, with its lowest 56% of atoms held and Si outermost. In rev-vdW-DF2 it had the lowest surface energy, by only 2.8%, of 36 endings of 9 low-index faces that aren't polar, each in its smallest cell, at chemical potentials midway between those of the film's equilibria with its two neighbouring solids. In rev-vdW-DF2's tests of this slab with Cl, CO and an adatom, a finer k-mesh than the energies' moved an energy of adsorption by up to 0.02 eV (1.3%), a wider cell (where the site was the same) by 0.03 eV (2.3%), and more held layers by 0.10 eV (7.1%), where the percentages are of those energies' mean size. By rev-vdW-DF2's static energies this ending would take up more Si even at the film's Si-poor limit, so a lone fragment here binds to a face that would probably be partly covered.", "method": "Plane-wave PAW DFT in our DFT code. rev-vdW-DF2 made the structures and vibrations, from starts that learned potentials proposed, and r²SCAN+rVV10, optB88-vdW and RPBE are single points on those structures. optB88-vdW is close kin to rev-vdW-DF2, so their agreement shows little, and RPBE has no dispersion, so it binds large fragments too weakly. A star marks what is adsorbed. Each fragment is alone in its cell on a clean face, where a film that grows is crowded and rough. Energies are electronic, with no zero-point energy unless they say so. The slab is Zr18Si36, with its lowest 30 atoms held, in a cell of 0.92 nm² by 25 Å, with a dipole correction. Its k-mesh is 2×2 shifted for structures and 3×3 for energies, which are extrapolated from a Gaussian smearing of 0.2 eV. Each energy had a search for lower electronic states. rev-vdW-DF2's also tested for a magnet, and the other methods have spin only where it found one. Wavenumbers are with the slab held still, so by the reduced mass the stretch of a bond to one of its atoms is too low, by up to about half where that atom is much the lighter. Reactants and products are each at their lowest found, and apart, from runs that aren't among those timed here. Atoms count as bonded within 1.22 times the sum of their covalent radii plus 0.1 Å, and hollows of different stacking aren't told apart.", "search": "The learned potential PET-MAD began 18 scans and 40 guesses with the bonds half made, and refined the lowest, which it also tried at 24 other places. Another learned potential climbed from 32 copies of the lowest tops. DFT tried 4 of the lowest paths, and a lower one may exist. Moves between sites and conformers are taken to be faster than the step. One calculator jumped between all these structures, which is the likely cause of any warning on its trajectory's energy.", "known_errors": ["Against 15 barriers of small molecules on Ru, Rh, Ir and NiAl, derived from measurements (three are those of functionals that match molecular beams, one of them RPBE), the mean absolute error was 0.41 eV (46% of the mean size) in rev-vdW-DF2, 0.50 (55%) in r²SCAN+rVV10, 0.35 (39%) in optB88-vdW and 0.16 (18%) in RPBE. On average rev-vdW-DF2 put the 7 from the gas 0.56 eV (77%) too low, the 5 splittings on the surface 0.29 eV (31%) too low and the 3 recombinations 0.28 eV (22%) too high. In rev-vdW-DF2, 29 differences between them of over 0.2 eV (0.87 on average) were 58% off, and 86% had the right sign. So rev-vdW-DF2 missed our pass mark (0.2 eV and 25%, with differences under 50% off and 85% right in sign). RPBE met it. Trends between faces are barely tested. No measured case had a halogen, a precursor or a large ligand, or was on Mo or a silicide.", "A random 162 steps were searched again on PET-MAD alone, about three times as hard and from another seed. In rev-vdW-DF2 its top was over 0.1 eV lower (about 14% of a typical barrier) in 24, and that much higher in 11. Only 10 of the lower ones were converged saddles that lead to the products, and those were at most 0.5 eV lower.", "As a test of the program alone, VASP made r²SCAN+rVV10 single points on the same structures for 1099 steps of smaller fragments without spin. Its barriers differed from our DFT code's by a mean 0.004 eV (0.6% of their mean size), and by at most 0.03."], "outcome": "The top is a saddle that was converged on DFT's forces, with a negative curvature along its mode. DFT relaxations from its two sides gave the structures before and after it. Those could stop at 0.05 eV/Å, so either may be a shelf and no true minimum.", "top_above_the_reactants_eV": {"rev-vdW-DF2": 0.4, "r²SCAN+rVV10": 0.48, "optB88-vdW": 0.41, "RPBE": 0.4, "range": "0.08 eV, 19% of their mean size (0.08 eV without RPBE)"}, "reaction_energy_eV": {"rev-vdW-DF2": -0.81, "r²SCAN+rVV10": -0.83, "optB88-vdW": -0.72, "RPBE": -0.82, "range": "0.11 eV, 14% of their mean size (0.11 eV without RPBE)", "signs": "agree"}, "rates": {"about": "By transition-state theory, at kT/h over the highest in free energy of the top and the two sides, with no tunnelling, diffusion or count of equivalent paths. Where two fragments meet, a constant is per site, and is to be multiplied by both coverages. The adsorbate's atoms vibrate harmonically on a rigid slab, with imaginary modes and those under 50 cm⁻¹ raised to that, which understates the entropy of what is loosely bound.", "°C": [200, 300, 400], "forward": {"rev-vdW-DF2_zero_point_change_to_the_top_eV": -0.05, "rev-vdW-DF2_prefactor_over_the_top_at_300_°C_per_s": "1.5e+13", "log10_rate_constant_per_s": {"rev-vdW-DF2": [9.5, 10.2, 10.6], "r²SCAN+rVV10": [8.6, 9.4, 10.0], "optB88-vdW": [9.3, 10.0, 10.5], "RPBE": [9.4, 10.1, 10.6], "range": [0.9, 0.8, 0.6], "range_without_RPBE": [0.9, 0.8, 0.6]}}, "backward": {"rev-vdW-DF2_zero_point_change_to_the_top_eV": -0.03, "rev-vdW-DF2_prefactor_over_the_top_at_300_°C_per_s": "1.2e+13", "log10_rate_constant_per_s": {"rev-vdW-DF2": [0.5, 2.7, 4.3], "r²SCAN+rVV10": [-0.5, 1.9, 3.6], "optB88-vdW": [1.4, 3.4, 4.9], "RPBE": [0.4, 2.7, 4.2], "range": [1.9, 1.5, 1.3], "range_without_RPBE": [1.9, 1.5, 1.3]}}}, "in_rev-vdW-DF2": {"apart": {"SiClN(CH3)2*": "Si to 2 Si and 2 Zr", "N(CH3)2*": "N to 1 Si and 1 Zr", "SiCl*": "Si to 3 Si and 2 Zr"}, "along_the_path": {"before": {"eV_against_the_top_on_the_structures_mesh": -0.36, "parting_N5–Si10_Å": 1.92, "bonded": "N to 1 Si; Si to 2 Si and 1 Zr"}, "top": {"eV_against_the_top_on_the_structures_mesh": 0.0, "parting_N5–Si10_Å": 2.61, "bonded": "N to 1 Si; Si to 2 Si and 1 Zr"}, "after": {"eV_against_the_top_on_the_structures_mesh": -0.48, "parting_N5–Si10_Å": 4.0, "bonded": "N to 1 Si; Si to 2 Si and 2 Zr"}}, "at_the_top": {"bonds_to_the_slab_Å": {"N5–Si(s)": [1.83], "Si10–Si(s)": [2.33, 2.76], "Si10–Zr(s)": [2.6]}, "own_bonds_Å": {"C1–N5": 1.47, "N5–C6": 1.47, "Si10–Cl11": 2.08}, "bader_charge_e": -0.76, "bader_charges_e": {"C1": 0.28, "N5": -1.35, "C6": 0.3, "Si10": 0.68, "Cl11": -0.73}, "work_function_eV": {"clean": 4.95, "with_it": 4.37}, "d_band_centre_of_the_bonded_atoms_when_clean_eV": 1.29, "largest_move_of_a_slab_atom_Å": 0.15, "wavenumbers_cm-1": "189i 56 62 87 98 125 182 212 241 253 272 278 324 502 542 903 1017 1066 1117 1120 1203 1375 1399 1419 1431 1438 1448 2855 2886 2927 2954 2957 2984", "structure_Å": "C1 0.00 0.00 1.92; H2 -1.00 -0.47 2.03; H3 -0.09 0.91 1.29; H4 0.34 0.32 2.92; N5 0.98 -0.93 1.33; C6 1.14 -2.09 2.21; H7 0.19 -2.66 2.32; H8 1.91 -2.77 1.81; H9 1.46 -1.76 3.21; Si10 3.33 0.14 0.99; Cl11 3.64 0.37 3.04; Si(s) 0.86 -1.26 -0.47; Zr(s) 3.51 -0.89 -1.38; Si(s) 2.80 1.93 -0.39; Si(s) 5.89 -0.25 0.06"}}, "run_times": ["a search for a fragment's poses with the learned potential PET-MAD (65 atoms): 372 s on 16 vCPUs (Intel Xeon).", "a search for a step's saddles with the learned potential PET-MAD (65 atoms): 486 s on 16 vCPUs (AMD EPYC).", "rev-vdW-DF2 search for a saddle and its ends in our DFT code, with the learned potential PET-MAD choosing the steps, 2 runs (65 atoms): 182 to 467 s each on 16 vCPUs (AMD EPYC).", "rev-vdW-DF2 relaxation of a slab in our DFT code (54 atoms): 18 s on 16 vCPUs (AMD EPYC).", "rev-vdW-DF2 single point on a slab in our DFT code, with a search for lower electronic states, 3 runs (54 to 65 atoms): 11 to 435 s each on 16 vCPUs (AMD EPYC, Intel Xeon).", "r²SCAN+rVV10 single point on a slab in our DFT code, with a search for lower electronic states, 2 runs (54 to 65 atoms): 82 to 105 s each on 16 vCPUs (AMD EPYC, Intel Xeon).", "optB88-vdW single point on a slab in our DFT code, with a search for lower electronic states, 2 runs (54 to 65 atoms): 33 to 50 s each on 16 vCPUs (AMD EPYC, Intel Xeon).", "RPBE single point on a slab in our DFT code, with a search for lower electronic states, 2 runs (54 to 65 atoms): 16 to 24 s each on 16 vCPUs (AMD EPYC, Intel Xeon).", "searches for saddles and their ends with a learned potential, and not DFT (65 atoms): 22 s on one shared H100.", "rev-vdW-DF2 force constants of an adsorbate by finite differences in our DFT code, 2 runs (65 atoms): 420 to 438 s each on 16 vCPUs (AMD EPYC, Intel Xeon)."]}